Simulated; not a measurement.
{"material": "amorphous SiO₂/largely crystalline HfO₂ with an oxide layer of 75% Ti and 25% Eu", "family": "dipole layers between amorphous silica and largely crystalline hafnia", "design": {"dopant": "Eu", "codopant": "Ti", "share": 75}, "added_cations_1e14_per_cm2": {"Eu": 1.81, "Ti": 5.44}, "method": "Learned potentials made this structure. NEP89 quenched the two films, and PET-MAD relaxed them, and then, with every mass set to 25 u, melted the middle of the stack at 5000 K, held it at 3200 K for 4.5 ps, cooled it to 1400 K in 9 ps and then to 100 K, and relaxed it. r²SCAN in VASP at 420 eV (PAW, Γ point, dipole correction) then relaxed it for up to 12 steps, towards 0.12 eV/Å. Atoms tagged 0 stayed where the potentials put them, and those tagged 2 moved as one body. A threshold shift is the vacuum step of a blank, which is the same stack with a layer of HfO₂, less this stack's. The learned potential is poor for open 4f shells, so it melted Y in place of Eu, and only the DFT relaxation tells the two apart. There Eu is trivalent, with its 4f electrons held in the core, so their levels are left out of the gap. Our DFT code has no PAW file of Eu, Gd or Yb with 4f in the core, so VASP calculated these cells. The undoped ones are our DFT code's.", "check_against_measurements": "This method missed its check: for six elements, differences between mean shifts were 0.32 V off, where 0.25 was allowed and predicting no change gives 0.44. That supports a large change's direction, and not its size. The other quantities are unchecked. No measured shift was compared for Eu. Measured with Ti alone, in other stacks: about +0.25 V for 1 nm of its oxide (Maeng et al., Applied Physics Letters 96, 082905, 2010).", "limits": "There is no silicon channel, gate metal or fixed charge, and the layer was put at the interface by hand. The potentials have no explicit long-range electrostatics. PET-MAD's energies favour large dipoles more than r²SCAN's do, so it probably exaggerates differences between layers. The slab's free faces can set its gap. The melt's height is fixed by an assumed volume for each oxide, which the added thickness mostly repeats.", "note": "This is one small glass. Its step scatters from glass to glass by 0.6 to 1.2 V, depending on the layer, so only the mean of many is a prediction. A state's shares are of its weight inside VASP's PAW spheres, and another division would give other shares.", "zero_of_the_shifts": "The blank only adds HfO₂ to HfO₂, which should shift nothing, yet its vacuum step lies 0.26 ± 0.05 V from that of the stack with no layer, for an unknown cause. So the zero of these shifts is unsure by about that much, and those from the blank were mostly more negative than the measured ones. This layer's mean shift is negative from the blank and positive from the stack with no layer, so the calculation doesn't show which way it moves a threshold.", "threshold_shift_of_all_cells_V": {"mean": -0.197, "standard_error": 0.057, "cells": 125, "mean_from_the_stack_with_no_layer": 0.061}, "r2SCAN": {"vacuum_step_hafnia_less_silica_eV": -2.517, "slab_gap_eV": 2.56, "highest_filled_state_shares": {"O": 0.95, "Si": 0.0, "Hf": 0.01, "Ti": 0.03, "Eu": 0.01}, "lowest_empty_state_shares": {"O": 0.08, "Si": 0.01, "Hf": 0.03, "Ti": 0.89, "Eu": 0.0}, "threshold_shift_V": 1.089, "largest_force_left_eV_per_angstrom": 0.255, "dopants": {"Eu": {"effective_coordination_number": 5.9, "oxygen_bond_angstrom": 2.367, "share_of_its_oxygens_on_Si": 0.5, "share_of_its_oxygens_on_Hf": 0.5}, "Ti": {"effective_coordination_number": 4.38, "oxygen_bond_angstrom": 1.871, "share_of_its_oxygens_on_Si": 0.38, "share_of_its_oxygens_on_Hf": 0.62}}, "Si_O_Si_bridges": 38, "oxygens_on_one_Si": 20, "O_O_bonds": 0}, "structure_from_the_learned_potentials": {"cell_angstrom": [10.5, 10.5, 29.0], "elements": "O Si Si Si O O O Si O O O Si Si O Si O Si Si Si O Si O O Si O O O Si Si O O O O O Si O O Si O O Si O O O O Si O O Si O O O O Si O Si O O O Si Si O O Si O O O O O O O O O O O O O O O Hf O O O Hf O O O Hf O O Hf O Hf O O O O Hf O O O Hf O O Hf O O Hf Hf Hf O O O Hf O Hf O O O O O Hf Hf Hf Hf O O O Hf Hf O O Hf O O O Hf Hf Hf O Hf O O O O O O O O O O O Ti Ti Ti Ti Ti O O O Ti Eu Eu O O O O", "tags": "00111100000110111001000110100110001110100111110011010100111110001101111012212111111212121221211121122221122121122121221212122111122212221121222111111111111111111111111", "positions_angstrom": [[3.377, 3.662, 5.864], [4.443, 4.417, 6.847], [6.907, 6.283, 9.049], [3.318, 2.442, 16.203], [9.232, 5.739, 11.7], [2.277, 8.266, 14.988], [4.053, 10.207, 8.312], [3.452, 9.07, 7.309], [10.32, 10.194, 5.677], [0.429, 7.787, 6.96], [9.6, 4.135, 7.175], [6.483, 8.934, 13.14], [5.036, 0.121, 9.536], [0.727, 4.237, 5.22], [2.113, 7.003, 13.932], [4.686, 3.04, 10.987], [0.79, 8.306, 11.336], [1.226, 7.245, 8.309], [0.24, 4.218, 8.294], [1.522, 6.701, 20.204], [5.361, 7.169, 6.792], [0.87, 9.965, 8.132], [9.397, 2.346, 5.186], [8.503, 7.214, 11.449], [0.986, 1.2, 9.878], [4.699, 8.564, 6.405], [7.859, 0.892, 11.476], [9.644, 3.925, 5.588], [10.428, 0.563, 8.807], [7.133, 7.811, 12.116], [8.929, 0.099, 9.337], [4.219, 6.012, 6.725], [7.773, 5.666, 7.819], [6.551, 6.678, 5.8], [2.168, 0.658, 10.917], [0.934, 4.266, 12.045], [10.12, 3.926, 9.76], [0.819, 9.331, 6.632], [7.112, 2.028, 13.611], [2.749, 7.837, 8.147], [1.814, 3.294, 6.066], [8.019, 7.034, 9.912], [4.642, 1.942, 15.368], [8.505, 6.585, 14.168], [3.538, 6.312, 13.79], [1.645, 5.537, 19.051], [6.019, 4.172, 6.455], [0.948, 5.666, 8.405], [7.446, 0.359, 10.014], [6.228, 1.301, 9.299], [9.992, 1.498, 7.554], [2.394, 1.847, 11.99], [1.41, 1.772, 5.656], [4.597, 4.287, 9.931], [2.364, 9.515, 6.181], [7.235, 5.285, 6.31], [5.474, 10.084, 12.72], [3.286, 4.988, 10.637], [0.84, 7.75, 9.813], [8.455, 1.803, 12.705], [9.955, 4.303, 11.362], [4.112, 3.984, 8.372], [5.928, 7.349, 8.32], [10.37, 1.303, 5.972], [5.982, 5.182, 9.83], [9.723, 1.229, 13.568], [1.483, 3.366, 7.664], [9.682, 8.331, 11.652], [6.3, 9.628, 10.024], [8.977, 3.192, 12.02], [1.514, 7.425, 12.478], [8.346, 4.826, 5.193], [7.681, 3.822, 17.744], [3.372, 5.404, 21.996], [10.37, 0.153, 21.993], [8.548, 1.658, 20.042], [6.87, 7.931, 21.806], [4.97, 6.678, 20.21], [5.112, 1.574, 20.093], [5.294, 0.0, 18.477], [6.806, 6.122, 18.544], [3.299, 9.851, 18.397], [5.022, 7.908, 18.164], [10.371, 3.93, 23.382], [7.329, 8.125, 16.599], [8.619, 2.636, 23.753], [8.623, 4.198, 19.969], [1.621, 1.267, 22.276], [4.954, 6.297, 16.4], [5.12, 7.889, 23.761], [3.372, 3.928, 23.378], [3.236, 1.856, 17.835], [5.122, 1.266, 22.276], [9.979, 8.563, 15.43], [1.649, 9.281, 20.088], [1.872, 2.19, 15.522], [3.369, 2.677, 21.792], [10.422, 1.62, 15.371], [5.092, 9.312, 20.194], [1.625, 5.076, 23.813], [3.371, 0.15, 21.99], [8.621, 6.522, 22.293], [1.62, 2.636, 23.746], [3.006, 6.094, 18.371], [4.486, 4.91, 14.867], [8.621, 10.333, 23.81], [10.372, 5.406, 22.0], [6.664, 7.888, 19.668], [10.37, 9.186, 23.388], [9.736, 5.345, 15.028], [0.888, 7.741, 17.866], [5.121, 2.635, 23.748], [10.363, 2.681, 21.795], [10.403, 3.162, 19.732], [5.121, 5.075, 23.811], [10.499, 8.123, 19.654], [10.362, 7.933, 21.807], [8.618, 7.89, 23.768], [8.686, 7.124, 19.927], [6.87, 2.679, 21.793], [5.344, 9.98, 16.557], [8.62, 1.269, 22.278], [6.905, 3.009, 19.549], [5.123, 6.518, 22.289], [6.872, 3.928, 23.381], [7.225, 9.662, 18.827], [1.696, 1.619, 20.14], [10.444, 1.911, 18.205], [8.591, 0.615, 18.242], [3.371, 9.184, 23.385], [6.873, 5.404, 21.998], [1.622, 10.331, 23.807], [1.49, 0.277, 18.612], [5.12, 10.331, 23.808], [1.618, 7.89, 23.76], [8.623, 5.077, 23.814], [3.45, 8.227, 19.689], [3.535, 2.799, 19.643], [6.871, 9.184, 23.387], [1.954, 4.1, 19.784], [1.621, 6.519, 22.29], [6.872, 0.151, 21.993], [3.369, 7.929, 21.804], [10.028, 9.886, 18.894], [1.034, 6.017, 14.693], [3.806, 0.421, 10.592], [1.533, 9.758, 11.428], [6.318, 4.376, 14.948], [1.012, 10.442, 16.614], [5.055, 4.066, 19.131], [6.65, 1.581, 18.064], [5.875, 8.032, 14.395], [4.913, 5.883, 18.156], [8.268, 8.162, 15.015], [8.502, 5.359, 18.32], [2.731, 3.743, 11.904], [1.02, 8.645, 16.246], [7.824, 9.519, 13.912], [3.72, 3.662, 13.406], [9.168, 5.984, 16.782], [5.586, 8.229, 16.203], [4.958, 1.676, 12.862], [6.958, 2.549, 15.785], [0.134, 5.046, 18.644], [9.516, 3.389, 15.292], [3.579, 4.039, 16.452], [8.707, 0.986, 16.312]]}, "structure_after_r2SCAN": {"cell_angstrom": [10.5, 10.5, 29.0], "elements": "O Si Si Si O O O Si O O O Si Si O Si O Si Si Si O Si O O Si O O O Si Si O O O O O Si O O Si O O Si O O O O Si O O Si O O O O Si O Si O O O Si Si O O Si O O O O O O O O O O O O O O O Hf O O O Hf O O O Hf O O Hf O Hf O O O O Hf O O O Hf O O Hf O O Hf Hf Hf O O O Hf O Hf O O O O O Hf Hf Hf Hf O O O Hf Hf O O Hf O O O Hf Hf Hf O Hf O O O O O O O O O O O Ti Ti Ti Ti Ti O O O Ti Eu Eu O O O O", "tags": "00111100000110111001000110100110001110100111110011010100111110001101111012212111111212121221211121122221122121122121221212122111122212221121222111111111111111111111111", "positions_angstrom": [[3.377, 3.662, 5.864], [4.443, 4.417, 6.847], [6.9, 6.276, 9.048], [3.192, 2.739, 16.092], [9.182, 5.716, 11.782], [2.124, 8.47, 14.898], [4.053, 10.207, 8.312], [3.452, 9.07, 7.309], [10.32, 10.194, 5.677], [0.429, 7.787, 6.96], [9.6, 4.135, 7.175], [6.42, 8.991, 13.047], [5.012, 0.127, 9.542], [0.727, 4.237, 5.22], [2.016, 7.166, 13.884], [4.575, 3.099, 10.968], [0.699, 8.354, 11.288], [1.226, 7.245, 8.309], [0.24, 4.218, 8.294], [1.338, 7.066, 20.054], [5.361, 7.169, 6.792], [0.87, 9.965, 8.132], [9.397, 2.346, 5.186], [8.437, 7.204, 11.499], [0.971, 1.247, 9.87], [4.699, 8.564, 6.405], [7.864, 0.819, 11.464], [9.644, 3.925, 5.588], [10.428, 0.563, 8.807], [7.026, 7.844, 12.048], [8.916, 0.094, 9.312], [4.219, 6.012, 6.725], [7.773, 5.666, 7.819], [6.551, 6.678, 5.8], [2.127, 0.692, 10.923], [0.845, 4.267, 12.055], [10.094, 3.94, 9.751], [0.819, 9.331, 6.632], [7.026, 2.076, 13.506], [2.749, 7.837, 8.147], [1.814, 3.294, 6.066], [8.018, 6.964, 9.951], [4.494, 2.18, 15.271], [8.502, 6.873, 13.938], [3.499, 6.604, 13.77], [1.432, 6.013, 18.779], [6.019, 4.172, 6.455], [0.948, 5.666, 8.405], [7.432, 0.339, 9.99], [6.2, 1.317, 9.338], [9.992, 1.498, 7.554], [2.363, 1.865, 12.022], [1.41, 1.772, 5.656], [4.546, 4.347, 9.913], [2.364, 9.515, 6.181], [7.235, 5.285, 6.31], [5.354, 10.097, 12.664], [3.228, 5.076, 10.594], [0.784, 7.782, 9.786], [8.389, 1.802, 12.649], [9.886, 4.293, 11.335], [4.112, 3.984, 8.372], [5.928, 7.349, 8.32], [10.37, 1.303, 5.972], [5.948, 5.2, 9.843], [9.662, 1.314, 13.564], [1.483, 3.366, 7.664], [9.602, 8.345, 11.63], [6.274, 9.619, 10.003], [8.89, 3.176, 11.933], [1.433, 7.465, 12.413], [8.346, 4.826, 5.193], [7.489, 4.153, 17.575], [3.201, 5.841, 21.82], [10.2, 0.59, 21.817], [8.405, 2.048, 19.904], [6.7, 8.368, 21.63], [4.813, 7.076, 20.073], [4.931, 1.973, 19.951], [5.106, 0.397, 18.338], [6.676, 6.461, 18.471], [3.138, 10.167, 18.207], [4.887, 8.217, 18.021], [10.201, 4.367, 23.206], [7.274, 8.394, 16.616], [8.449, 3.074, 23.577], [8.465, 4.569, 19.766], [1.451, 1.704, 22.1], [4.938, 6.527, 16.301], [4.95, 8.326, 23.585], [3.201, 4.366, 23.202], [3.134, 2.166, 17.729], [4.952, 1.703, 22.1], [9.882, 8.85, 15.36], [1.489, 9.649, 19.899], [1.73, 2.477, 15.463], [3.199, 3.115, 21.616], [10.311, 1.839, 15.328], [4.91, 9.688, 20.001], [1.454, 5.514, 23.636], [3.201, 0.588, 21.814], [8.451, 6.959, 22.117], [1.45, 3.073, 23.57], [2.868, 6.539, 18.209], [4.436, 5.173, 14.739], [8.451, 10.77, 23.634], [10.202, 5.843, 21.824], [6.514, 8.266, 19.506], [10.2, 9.623, 23.212], [9.627, 5.506, 14.749], [0.701, 7.881, 17.777], [4.951, 3.072, 23.572], [10.193, 3.119, 21.619], [10.264, 3.554, 19.532], [4.951, 5.512, 23.635], [10.328, 8.489, 19.523], [10.192, 8.37, 21.631], [8.448, 8.327, 23.592], [8.518, 7.564, 19.828], [6.699, 3.116, 21.617], [5.282, 10.268, 16.46], [8.45, 1.706, 22.102], [6.751, 3.389, 19.393], [4.953, 6.955, 22.113], [6.702, 4.366, 23.205], [7.045, 10.047, 18.725], [1.534, 2.028, 19.977], [10.301, 2.267, 18.042], [8.418, 0.934, 18.161], [3.201, 9.622, 23.209], [6.703, 5.842, 21.822], [1.452, 10.769, 23.631], [1.356, 0.639, 18.47], [4.95, 10.768, 23.632], [1.448, 8.327, 23.584], [8.453, 5.514, 23.638], [3.296, 8.584, 19.515], [3.347, 3.202, 19.493], [6.701, 9.621, 23.211], [1.787, 4.524, 19.471], [1.451, 6.956, 22.114], [6.702, 0.588, 21.817], [3.198, 8.366, 21.628], [9.892, 10.214, 18.7], [0.957, 6.15, 14.633], [3.761, 0.447, 10.585], [1.445, 9.804, 11.411], [6.254, 4.623, 14.712], [0.912, 10.705, 16.516], [4.901, 4.432, 19.021], [6.51, 1.934, 17.951], [5.905, 8.125, 14.373], [4.781, 6.194, 18.058], [8.18, 8.34, 14.96], [8.346, 5.689, 18.084], [2.655, 3.816, 11.838], [0.916, 8.886, 16.178], [7.757, 9.644, 13.787], [3.595, 3.899, 13.358], [8.981, 6.196, 16.459], [5.547, 8.497, 16.151], [4.813, 1.721, 12.823], [6.886, 2.78, 15.639], [-0.086, 5.426, 18.452], [9.354, 3.581, 15.148], [3.494, 4.327, 16.334], [8.606, 1.188, 16.241]]}, "run_times": ["melt and quench of 2 cells with the learned potential PET-MAD, 64 runs (167 atoms): 2,162 to 5,588 s each on 4 vCPUs (AMD EPYC, Intel Xeon).", "r²SCAN relaxation in VASP, 128 runs (167 atoms): 905 to 18,581 s each on 16 vCPUs (AMD EPYC, Intel Xeon).", "HSE06 single point in VASP, 4 runs (167 atoms): 1,545 to 2,309 s each on 16 vCPUs (AMD EPYC)."]}